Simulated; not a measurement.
{"formula": "KTl2USe4", "space_group": "P2/m", "property": "magnetic ground state among collinear orders", "method": {"name": "r²SCAN+rVV10", "program": "dft", "known_error": "On compounds of Ce, Yb and the actinides in our tests, it told rightly whether a magnet has a net moment or is an antiferromagnet in 29 of 41, and gave moments to 30 of 43 that have no magnetic order. Its competing phases and elements may have used any of our builds. Put on one zero, their energies agreed within 0.13 meV per atom in nine of ten, but about one magnetic run in fifty ended in another state."}, "notes": ["The moments are spins alone, and a site's is that within a sphere whose radius is about 0.4 of its atom's shortest bond.", "A label such as Se2 counts that element's sites, in the structure's order.", "The values with spin–orbit coupling rest on a further run, with no atom moved and the spins started along c. All the others leave it out. A small change in an actinide's spin doesn't show that the coupling matters little.", "A partly filled 5f shell has several states in r²SCAN, and a calculation can end in one that is up to 0.1 eV per atom above the lowest, with another gap and another ranking of the magnetic orders.", "The moments on uranium are the spins alone, without the orbital moment, which opposes the spin and is usually as large or larger. The real moments on uranium, and their order, may be quite different, or they may vanish.", "r²SCAN puts the filled 5f levels of uranium too high and the empty ones too low, so the real gap may be much wider than r²SCAN's.", "The ground state's two gaps alone don't show whether spin–orbit coupling has inverted the bands.", "With spin–orbit coupling a gap in r²SCAN+rVV10 is usually too narrow, unless the bands are inverted, so it needn't be nearer the real one than the gap without."], "caution": "Some of these results are doubtful; see the notes after them.", "values": {"magnetic_order": "antiferromagnetic", "kind_of_order_is_decided_in_this_method": true, "net_moment_μB_per_formula_unit": 0.0, "site_moments_μB": {"U": [1.43, -1.43], "Se2": [0.09, -0.09]}, "with_spin_orbit": {"sizes_of_spin_moments_μB": {"U": 1.28}}, "without_it_on_the_same_k_points": {"sizes_of_spin_moments_μB": {"U": 1.43}}, "list_of_orders": [{"order": "the ground state's order (spins opposed in all of the U–U pairs at 4.27 Å, none at 7.68 Å and all at 7.85 Å)", "energy_meV_per_magnetic_atom": -18.8}, {"order": "spins opposed in all of the U–U pairs at 4.27 Å, all at 7.68 Å and none at 7.85 Å", "energy_meV_per_magnetic_atom": -18.3}, {"order": "spins opposed in all of the U–U pairs at 4.27 Å, none at 7.68 Å and none at 7.85 Å", "energy_meV_per_magnetic_atom": -15.7}, {"order": "spins opposed in all of the U–U pairs at 4.27 Å, all at 7.68 Å and all at 7.85 Å", "energy_meV_per_magnetic_atom": -15.0}, {"order": "parallel spins", "energy_meV_per_magnetic_atom": 0}]}, "structure": {"cell": {"a": 7.682, "b": 4.265, "c": 7.85, "beta": 107.77}, "sites": [["K", "1a", 0, 0, 0], ["Tl", "1f", 0, 0.5, 0.5], ["Tl", "1g", 0.5, 0, 0.5], ["U", "1e", 0.5, 0.5, 0], ["Se", "2m", 0.2942, 0, 0.7914], ["Se", "2n", 0.2903, 0.5, 0.2163]], "relaxed_in": "r²SCAN+rVV10", "starting_structure": "a calculated one from the Alexandria database"}, "ground_state": {"method": "r²SCAN+rVV10", "program": "dft", "energy_above_hull_meV_per_atom": 45}, "notes_on_the_results": {"notes": ["By their coarse meshes of k-points, the list's energies can be several meV off.", "Spins are opposed in all of the U–U pairs at 4.26 Å. The spins form alternating (011) layers, 3.7 Å apart.", "This is the lowest state found from nine collinear starts. The list's distances and energies, per U, are from rougher runs with fewer k-points, on the structure relaxed from parallel spins. With the two compared states relaxed and with the full k-points, this state lies 18.4 meV per U below parallel spins. The list leaves out further states, from −7.5 up. In the list, the state at 0 is a metal."]}}